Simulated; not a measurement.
{"formula": "Bi3NbO7", "space_group": "C222_1", "property": "shifts of the vibrations at Γ with pressure", "method": {"name": "harmonic modes at Γ, from force constants by perturbation theory in r²SCAN, in cells with 2% less and more volume, with the shape and atoms relaxed", "program": "The DFT code, with our own scripts for the modes and their slopes", "known_error": "In our tests on 14 insulators without moments, half of 62 measured slopes, all under 10 cm⁻¹ per GPa, were met within 0.4, and nine in ten within 1.1."}, "notes": ["A Grüneisen parameter is −d ln ν/d ln V, and a slope is that times the frequency over the bulk modulus, both at zero pressure and 0 K.", "A line whose frequency is imaginary or zero is given no shift.", "In our tests, two codes' Grüneisen parameters differed by up to 0.15 for lines above 170 cm⁻¹, and mostly by up to 0.4 for those from 90 to 150, and none under 90 was compared. For a line near 90 cm⁻¹ that pressure softens fast, they were −5.9 and −4.4.", "Polar modes are taken at their transverse frequencies.", "A negative frequency is an imaginary one.", "Wavevectors q are in the reciprocal axes of the conventional cell. After ≡ comes the shortest equivalent one.", "The vibrations are calculated without spin–orbit coupling, which can shift them with such heavy atoms.", "The remaining notes are on the crystal's structure and ground state.", "With spin–orbit coupling a gap in r²SCAN is usually too narrow, so it needn't be nearer the real one than the gap without."], "caution": "Some of these results are doubtful; see the notes after them.", "values": {"highest_mode_slope_cm-1_per_GPa": null, "highest_mode_gruneisen_parameter": null, "least_gruneisen_parameter_of_modes_from_50_cm-1": null, "modes": [{"frequency_cm-1": -148, "symmetry": "B1", "allowed_in": "Raman and infrared", "gruneisen_parameter": null, "slope_cm-1_per_GPa": null, "kinetic_energy_and_motion": "O 81%, Bi 18%"}, {"frequency_cm-1": -80, "symmetry": "B1", "allowed_in": "Raman and infrared", "gruneisen_parameter": null, "slope_cm-1_per_GPa": null, "kinetic_energy_and_motion": "O 50%, Bi 46%"}, {"frequency_cm-1": -56, "symmetry": "B2", "allowed_in": "Raman and infrared", "gruneisen_parameter": null, "slope_cm-1_per_GPa": null, "kinetic_energy_and_motion": "O 79%, Bi 19%"}, {"frequency_cm-1": -41, "symmetry": "B1", "allowed_in": "Raman and infrared", "gruneisen_parameter": null, "slope_cm-1_per_GPa": null, "kinetic_energy_and_motion": "Nb 79%"}, {"frequency_cm-1": 56, "symmetry": "B3", "allowed_in": "Raman and infrared", "gruneisen_parameter": null, "slope_cm-1_per_GPa": null, "kinetic_energy_and_motion": "Bi 83%"}, {"frequency_cm-1": 56, "symmetry": "B1", "allowed_in": "Raman and infrared", "gruneisen_parameter": null, "slope_cm-1_per_GPa": null, "kinetic_energy_and_motion": "Bi 89%"}, {"frequency_cm-1": 61, "symmetry": "B2", "allowed_in": "Raman and infrared", "gruneisen_parameter": null, "slope_cm-1_per_GPa": null, "kinetic_energy_and_motion": "Bi 64%, Nb 19%, O 17%"}, {"frequency_cm-1": 66, "symmetry": "A", "allowed_in": "Raman", "gruneisen_parameter": null, "slope_cm-1_per_GPa": null, "kinetic_energy_and_motion": "Bi 97%"}, {"frequency_cm-1": 72, "symmetry": "B1", "allowed_in": "Raman and infrared", "gruneisen_parameter": null, "slope_cm-1_per_GPa": null, "kinetic_energy_and_motion": "Bi 90%"}, {"frequency_cm-1": 74, "symmetry": "B3", "allowed_in": "Raman and infrared", "gruneisen_parameter": null, "slope_cm-1_per_GPa": null, "kinetic_energy_and_motion": "Bi 93%"}, {"frequency_cm-1": 84, "symmetry": "A", "allowed_in": "Raman", "gruneisen_parameter": null, "slope_cm-1_per_GPa": null, "kinetic_energy_and_motion": "Bi 87%"}, {"frequency_cm-1": 84, "symmetry": "B1", "allowed_in": "Raman and infrared", "gruneisen_parameter": null, "slope_cm-1_per_GPa": null, "kinetic_energy_and_motion": "Bi 54%, O 44%"}, {"frequency_cm-1": 95, "symmetry": "A", "allowed_in": "Raman", "gruneisen_parameter": null, "slope_cm-1_per_GPa": null, "kinetic_energy_and_motion": "Bi 92%"}, {"frequency_cm-1": 101, "symmetry": "B1", "allowed_in": "Raman and infrared", "gruneisen_parameter": null, "slope_cm-1_per_GPa": null, "kinetic_energy_and_motion": "Bi 74%, O 25%"}, {"frequency_cm-1": 114, "symmetry": "B2", "allowed_in": "Raman and infrared", "gruneisen_parameter": null, "slope_cm-1_per_GPa": null, "kinetic_energy_and_motion": "Bi 84%, O 15%"}, {"frequency_cm-1": 118, "symmetry": "B3", "allowed_in": "Raman and infrared", "gruneisen_parameter": null, "slope_cm-1_per_GPa": null, "kinetic_energy_and_motion": "Bi 67%, O 27%"}, {"frequency_cm-1": 119, "symmetry": "B2", "allowed_in": "Raman and infrared", "gruneisen_parameter": null, "slope_cm-1_per_GPa": null, "kinetic_energy_and_motion": "O 58%, Bi 40%"}, {"frequency_cm-1": 125, "symmetry": "B1", "allowed_in": "Raman and infrared", "gruneisen_parameter": null, "slope_cm-1_per_GPa": null, "kinetic_energy_and_motion": "O 69%, Bi 25%"}, {"frequency_cm-1": 130, "symmetry": "A", "allowed_in": "Raman", "gruneisen_parameter": null, "slope_cm-1_per_GPa": null, "kinetic_energy_and_motion": "Bi 88%"}, {"frequency_cm-1": 134, "symmetry": "B2", "allowed_in": "Raman and infrared", "gruneisen_parameter": null, "slope_cm-1_per_GPa": null, "kinetic_energy_and_motion": "Bi 78%, O 21%"}, {"frequency_cm-1": 153, "symmetry": "B2", "allowed_in": "Raman and infrared", "gruneisen_parameter": null, "slope_cm-1_per_GPa": null, "kinetic_energy_and_motion": "Bi 57%, O 43%"}, {"frequency_cm-1": 156, "symmetry": "B3", "allowed_in": "Raman and infrared", "gruneisen_parameter": null, "slope_cm-1_per_GPa": null, "kinetic_energy_and_motion": "O 45%, Bi 35%, Nb 20%"}, {"frequency_cm-1": 163, "symmetry": "A", "allowed_in": "Raman", "gruneisen_parameter": null, "slope_cm-1_per_GPa": null, "kinetic_energy_and_motion": "O 64%, Nb 18%, Bi 18%"}, {"frequency_cm-1": 176, "symmetry": "B3", "allowed_in": "Raman and infrared", "gruneisen_parameter": null, "slope_cm-1_per_GPa": null, "kinetic_energy_and_motion": "O 76%, Bi 24%"}, {"frequency_cm-1": 184, "symmetry": "B1", "allowed_in": "Raman and infrared", "gruneisen_parameter": null, "slope_cm-1_per_GPa": null, "kinetic_energy_and_motion": "O 88%"}, {"frequency_cm-1": 185, "symmetry": "B2", "allowed_in": "Raman and infrared", "gruneisen_parameter": null, "slope_cm-1_per_GPa": null, "kinetic_energy_and_motion": "Bi 54%, O 45%"}, {"frequency_cm-1": 187, "symmetry": "A", "allowed_in": "Raman", "gruneisen_parameter": null, "slope_cm-1_per_GPa": null, "kinetic_energy_and_motion": "O 79%"}, {"frequency_cm-1": 196, "symmetry": "B3", "allowed_in": "Raman and infrared", "gruneisen_parameter": null, "slope_cm-1_per_GPa": null, "kinetic_energy_and_motion": "O 94%"}, {"frequency_cm-1": 196, "symmetry": "B1", "allowed_in": "Raman and infrared", "gruneisen_parameter": null, "slope_cm-1_per_GPa": null, "kinetic_energy_and_motion": "Nb 63%, O 32%"}, {"frequency_cm-1": 209, "symmetry": "A", "allowed_in": "Raman", "gruneisen_parameter": null, "slope_cm-1_per_GPa": null, "kinetic_energy_and_motion": "O 91%"}, {"frequency_cm-1": 218, "symmetry": "B1", "allowed_in": "Raman and infrared", "gruneisen_parameter": null, "slope_cm-1_per_GPa": null, "kinetic_energy_and_motion": "O 89%"}, {"frequency_cm-1": 232, "symmetry": "B2", "allowed_in": "Raman and infrared", "gruneisen_parameter": null, "slope_cm-1_per_GPa": null, "kinetic_energy_and_motion": "O 75%"}, {"frequency_cm-1": 235, "symmetry": "B1", "allowed_in": "Raman and infrared", "gruneisen_parameter": null, "slope_cm-1_per_GPa": null, "kinetic_energy_and_motion": "O 97%"}, {"frequency_cm-1": 257, "symmetry": "A", "allowed_in": "Raman", "gruneisen_parameter": null, "slope_cm-1_per_GPa": null, "kinetic_energy_and_motion": "O 98%"}, {"frequency_cm-1": 263, "symmetry": "B2", "allowed_in": "Raman and infrared", "gruneisen_parameter": null, "slope_cm-1_per_GPa": null, "kinetic_energy_and_motion": "Nb 57%, O 36%"}, {"frequency_cm-1": 265, "symmetry": "B3", "allowed_in": "Raman and infrared", "gruneisen_parameter": null, "slope_cm-1_per_GPa": null, "kinetic_energy_and_motion": "O 96%"}, {"frequency_cm-1": 288, "symmetry": "B3", "allowed_in": "Raman and infrared", "gruneisen_parameter": null, "slope_cm-1_per_GPa": null, "kinetic_energy_and_motion": "O 79%, Nb 18%"}, {"frequency_cm-1": 301, "symmetry": "A", "allowed_in": "Raman", "gruneisen_parameter": null, "slope_cm-1_per_GPa": null, "kinetic_energy_and_motion": "O 53%, Nb 45%"}, {"frequency_cm-1": 302, "symmetry": "B3", "allowed_in": "Raman and infrared", "gruneisen_parameter": null, "slope_cm-1_per_GPa": null, "kinetic_energy_and_motion": "O 88%"}, {"frequency_cm-1": 314, "symmetry": "B3", "allowed_in": "Raman and infrared", "gruneisen_parameter": null, "slope_cm-1_per_GPa": null, "kinetic_energy_and_motion": "O 98%"}, {"frequency_cm-1": 325, "symmetry": "B2", "allowed_in": "Raman and infrared", "gruneisen_parameter": null, "slope_cm-1_per_GPa": null, "kinetic_energy_and_motion": "O 96%"}, {"frequency_cm-1": 334, "symmetry": "B2", "allowed_in": "Raman and infrared", "gruneisen_parameter": null, "slope_cm-1_per_GPa": null, "kinetic_energy_and_motion": "O 88%"}, {"frequency_cm-1": 342, "symmetry": "B1", "allowed_in": "Raman and infrared", "gruneisen_parameter": null, "slope_cm-1_per_GPa": null, "kinetic_energy_and_motion": "O 90%"}, {"frequency_cm-1": 347, "symmetry": "B3", "allowed_in": "Raman and infrared", "gruneisen_parameter": null, "slope_cm-1_per_GPa": null, "kinetic_energy_and_motion": "O 70%, Nb 24%"}, {"frequency_cm-1": 359, "symmetry": "A", "allowed_in": "Raman", "gruneisen_parameter": null, "slope_cm-1_per_GPa": null, "kinetic_energy_and_motion": "O 98%"}, {"frequency_cm-1": 361, "symmetry": "B2", "allowed_in": "Raman and infrared", "gruneisen_parameter": null, "slope_cm-1_per_GPa": null, "kinetic_energy_and_motion": "Nb 53%, O 44%"}, {"frequency_cm-1": 370, "symmetry": "B1", "allowed_in": "Raman and infrared", "gruneisen_parameter": null, "slope_cm-1_per_GPa": null, "kinetic_energy_and_motion": "O 99%"}, {"frequency_cm-1": 379, "symmetry": "A", "allowed_in": "Raman", "gruneisen_parameter": null, "slope_cm-1_per_GPa": null, "kinetic_energy_and_motion": "O 99%"}, {"frequency_cm-1": 382, "symmetry": "B2", "allowed_in": "Raman and infrared", "gruneisen_parameter": null, "slope_cm-1_per_GPa": null, "kinetic_energy_and_motion": "O 91%"}, {"frequency_cm-1": 402, "symmetry": "B1", "allowed_in": "Raman and infrared", "gruneisen_parameter": null, "slope_cm-1_per_GPa": null, "kinetic_energy_and_motion": "O 100%; stretches Nb–O"}, {"frequency_cm-1": 413, "symmetry": "B3", "allowed_in": "Raman and infrared", "gruneisen_parameter": null, "slope_cm-1_per_GPa": null, "kinetic_energy_and_motion": "O 99%"}, {"frequency_cm-1": 454, "symmetry": "B1", "allowed_in": "Raman and infrared", "gruneisen_parameter": null, "slope_cm-1_per_GPa": null, "kinetic_energy_and_motion": "O 95%; stretches Nb–O"}, {"frequency_cm-1": 461, "symmetry": "B3", "allowed_in": "Raman and infrared", "gruneisen_parameter": null, "slope_cm-1_per_GPa": null, "kinetic_energy_and_motion": "O 99%"}, {"frequency_cm-1": 471, "symmetry": "A", "allowed_in": "Raman", "gruneisen_parameter": null, "slope_cm-1_per_GPa": null, "kinetic_energy_and_motion": "O 98%"}, {"frequency_cm-1": 498, "symmetry": "B1", "allowed_in": "Raman and infrared", "gruneisen_parameter": null, "slope_cm-1_per_GPa": null, "kinetic_energy_and_motion": "O 100%; stretches Nb–O"}, {"frequency_cm-1": 500, "symmetry": "B2", "allowed_in": "Raman and infrared", "gruneisen_parameter": null, "slope_cm-1_per_GPa": null, "kinetic_energy_and_motion": "O 90%"}, {"frequency_cm-1": 512, "symmetry": "A", "allowed_in": "Raman", "gruneisen_parameter": null, "slope_cm-1_per_GPa": null, "kinetic_energy_and_motion": "O 98%; stretches Nb–O"}, {"frequency_cm-1": 539, "symmetry": "B3", "allowed_in": "Raman and infrared", "gruneisen_parameter": null, "slope_cm-1_per_GPa": null, "kinetic_energy_and_motion": "O 99%; stretches Nb–O"}, {"frequency_cm-1": 560, "symmetry": "B3", "allowed_in": "Raman and infrared", "gruneisen_parameter": null, "slope_cm-1_per_GPa": null, "kinetic_energy_and_motion": "O 98%; stretches Nb–O"}, {"frequency_cm-1": 583, "symmetry": "B2", "allowed_in": "Raman and infrared", "gruneisen_parameter": null, "slope_cm-1_per_GPa": null, "kinetic_energy_and_motion": "O 89%; stretches Nb–O"}, {"frequency_cm-1": 646, "symmetry": "B1", "allowed_in": "Raman and infrared", "gruneisen_parameter": null, "slope_cm-1_per_GPa": null, "kinetic_energy_and_motion": "O 94%; stretches Nb–O"}, {"frequency_cm-1": 731, "symmetry": "A", "allowed_in": "Raman", "gruneisen_parameter": null, "slope_cm-1_per_GPa": null, "kinetic_energy_and_motion": "O 99%; stretches Nb–O"}, {"frequency_cm-1": 825, "symmetry": "B3", "allowed_in": "Raman and infrared", "gruneisen_parameter": null, "slope_cm-1_per_GPa": null, "kinetic_energy_and_motion": "O 100%; stretches Nb–O"}], "bulk_modulus_GPa": 118, "percent_change_of_axes_for_1_percent_of_volume": {"a": 0.43, "b": 0.36, "c": 0.21}}, "structure": {"cell": {"a": 7.881, "b": 10.914, "c": 7.612}, "sites": [["Bi", "4a", 0.049, 0, 0], ["Bi", "8c", 0.2381, 0.2564, 0.7586], ["Nb", "4a", 0.5067, 0, 0], ["O", "4b", 0, 0.1354, 0.25], ["O", "4b", 0, 0.5543, 0.25], ["O", "4b", 0, 0.8622, 0.25], ["O", "8c", 0.1601, 0.3701, 0.0537], ["O", "8c", 0.2039, 0.3849, 0.4616]], "relaxed_in": "r²SCAN", "starting_structure": "a calculated one from the Alexandria database"}, "ground_state": {"method": "r²SCAN", "program": "dft", "energy_above_hull_meV_per_atom": 17, "magnetic_order": "none"}, "notes_on_the_results": {"notes": ["An imaginary frequency means that in r²SCAN the crystal would distort along that vibration. Moving the atoms along the vibration at 148i cm⁻¹ would lower the space group to P2_1.", "No shift counts as a value, since the structure is unstable as calculated.", "Its harmonic spectrum, by frozen waves, has a mode of 154i cm⁻¹ at the zone-boundary point q = (1, 0, 0) ≡ (0, 1, 0), so the crystal may distort at 0 K, and all of this is for the undistorted structure.", "The remaining notes are on the crystal's structure and ground state.", "The crystal lies 17 meV per atom above another structure of this formula, one built by analogy with a form of Sm₃NbO₇, in space group P-1.", "Without spin–orbit coupling, a wide gap in r²SCAN of an oxide of Bi is typically within about 10% of the measured edge of absorption."]}, "run_times": {"this_property": ["r²SCAN relaxation in a fixed cell, 6 runs (22 atoms, 128 k-points): from 35 s (4 steps) to 58 s (6 steps) on 16 vCPUs (AMD EPYC), summing to 4.5 min.", "r²SCAN DFPT Γ-point phonons with their ground state, 3 runs (22 atoms, 48 k-points): 54 s to 1.7 min each on 16 vCPUs, summing to 3.6 min.", "Together these used 2.1 vCPU-hours."]}}